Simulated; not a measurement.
{"material": "amorphous SiO₂/largely crystalline HfO₂ with an oxide layer of 50% Ge and 50% Pm", "family": "dipole layers between amorphous silica and largely crystalline hafnia", "design": {"dopant": "Pm", "codopant": "Ge", "share": 50}, "added_cations_1e14_per_cm2": {"Ge": 3.63, "Pm": 3.63}, "method": "Learned potentials made this structure. NEP89 quenched the two films, and PET-MAD relaxed them, and then, with every mass set to 25 u, melted the middle of the stack at 5000 K, held it at 3200 K for 4.5 ps, cooled it to 1400 K in 9 ps and then to 100 K, and relaxed it. r²SCAN in our DFT code at 500 eV (PAW, Γ point, dipole correction) then relaxed it for up to 12 steps, towards 0.12 eV/Å. Atoms tagged 0 stayed where the potentials put them, and those tagged 2 moved as one body. The undoped stacks' and crystalline oxides' values were calculated beforehand in our DFT code, with the same PAW files. A threshold shift is the vacuum step of a blank, which is the same stack with a layer of HfO₂, less this stack's. The learned potential is poor for open 4f shells, so it melted La in place of Pm, and only the DFT relaxation tells the two apart. There Pm is trivalent, with its 4f electrons held in the core, so their levels are left out of the gap.", "check_against_measurements": "This method missed its check: for six elements, differences between mean shifts were 0.32 V off, where 0.25 was allowed and predicting no change gives 0.44. That supports a large change's direction, and not its size. The other quantities are unchecked. No measured shift was compared for Ge. No measured shift was compared for Pm.", "limits": "There is no silicon channel, gate metal or fixed charge, and the layer was put at the interface by hand. The potentials have no explicit long-range electrostatics. PET-MAD's energies favour large dipoles more than r²SCAN's do, so it probably exaggerates differences between layers. The slab's free faces can set its gap. The melt's height is fixed by an assumed volume for each oxide, which the added thickness mostly repeats.", "note": "This is one small glass. Its step scatters from glass to glass by 0.6 to 1.2 V, depending on the layer, so only the mean of many is a prediction. A state's shares are as our DFT code divides it among the atoms, and another division would give other shares.", "caution": "Some of these results are doubtful; see the notes after them.", "zero_of_the_shifts": "The blank only adds HfO₂ to HfO₂, which should shift nothing, yet its vacuum step lies 0.26 ± 0.05 V from that of the stack with no layer, for an unknown cause. So the zero of these shifts is unsure by about that much, and those from the blank were mostly more negative than the measured ones. This layer's mean shift is negative from the blank and positive from the stack with no layer, so the calculation doesn't show which way it moves a threshold.", "threshold_shift_of_all_cells_V": {"mean": -0.233, "standard_error": 0.072, "cells": 126, "mean_from_the_stack_with_no_layer": 0.036}, "r2SCAN": {"vacuum_step_hafnia_less_silica_eV": -1.742, "slab_gap_eV": 4.235, "highest_filled_state_shares": {"O": 0.95, "Si": 0.02, "Hf": 0.01, "Pm": 0.02, "Ge": 0.0}, "lowest_empty_state_shares": {"O": 0.39, "Si": 0.0, "Hf": 0.61, "Pm": 0.0, "Ge": 0.0}, "threshold_shift_V": 0.157, "largest_force_left_eV_per_angstrom": 0.11, "dopants": {"Ge": {"effective_coordination_number": 3.98, "oxygen_bond_angstrom": 1.753, "share_of_its_oxygens_on_Si": 0.53, "share_of_its_oxygens_on_Hf": 0.33}, "Pm": {"effective_coordination_number": 4.78, "oxygen_bond_angstrom": 2.343, "share_of_its_oxygens_on_Si": 0.61, "share_of_its_oxygens_on_Hf": 0.39}}, "Si_O_Si_bridges": 39, "oxygens_on_one_Si": 18, "O_O_bonds": 0}, "structure_from_the_learned_potentials": {"cell_angstrom": [10.5, 10.5, 29.0], "elements": "O O Si O O O O Si O O O Si O O O Si O Si Si O O O O O O O Si O Si Si O O O Si O O Si O Si O Si O O O O Si O O Si O Si O O O O Si O O Si O O Si Si O O Si Si O Si Si O O O Hf O Hf O Hf Hf Hf Hf Hf O O O O O Hf O O O O O O O Hf O Hf O Hf O Hf O O Hf O Hf O Hf O O O Hf O O O O Hf O O O O O Hf O Hf Hf O O O Hf O Hf O O O O Hf O Hf O O O O Pm Ge O O O O O Pm Ge Ge O O O O O O Pm Pm Ge O O O", "tags": "0111011001111001111101001101100101010000011001100000110001111011000011011112221212222212111212112221222111221211112221221212112112111111222221211111111111111111111111", "positions_angstrom": [[8.967, 6.445, 8.131], [5.681, 7.93, 11.966], [4.873, 2.1, 13.071], [5.026, 6.843, 9.633], [9.405, 0.626, 8.018], [0.905, 9.026, 11.671], [9.181, 5.089, 10.256], [9.169, 3.607, 6.262], [5.308, 5.463, 5.304], [5.26, 3.639, 13.59], [8.839, 0.156, 10.596], [1.061, 5.784, 13.946], [7.81, 9.015, 12.726], [7.286, 8.563, 7.895], [1.901, 3.538, 7.544], [2.419, 9.073, 11.147], [9.652, 2.559, 10.408], [2.028, 4.322, 8.929], [9.852, 10.33, 9.342], [2.796, 9.455, 9.615], [4.008, 9.13, 7.384], [3.594, 4.748, 9.14], [6.119, 5.39, 7.736], [0.86, 5.498, 8.805], [6.998, 1.8, 9.754], [9.845, 9.789, 15.667], [3.455, 10.267, 8.38], [9.642, 2.105, 15.103], [6.976, 8.786, 11.363], [6.698, 5.622, 6.184], [3.082, 10.198, 5.222], [0.745, 0.603, 9.734], [2.336, 0.606, 7.556], [8.263, 1.7, 10.792], [7.866, 4.524, 5.837], [3.25, 2.22, 13.34], [9.377, 0.523, 6.391], [7.292, 7.122, 5.829], [1.704, 3.716, 5.942], [3.676, 7.601, 5.089], [1.979, 0.696, 5.961], [6.164, 10.037, 10.697], [0.574, 4.162, 14.124], [3.804, 6.419, 7.268], [4.608, 0.813, 8.902], [8.272, 5.27, 16.633], [5.008, 1.853, 11.435], [8.884, 2.026, 5.938], [8.414, 7.812, 8.806], [9.402, 3.874, 7.848], [4.685, 5.792, 8.46], [0.396, 0.261, 5.813], [1.649, 3.224, 10.09], [4.723, 5.536, 11.868], [2.661, 4.949, 5.379], [9.754, 5.168, 8.752], [0.123, 4.007, 5.58], [0.884, 1.652, 12.114], [10.222, 3.595, 15.387], [7.924, 2.354, 12.198], [7.752, 7.805, 10.304], [7.172, 8.71, 6.261], [0.684, 2.004, 10.539], [2.231, 4.406, 18.407], [8.358, 9.813, 5.892], [4.127, 9.036, 5.768], [3.829, 6.07, 5.686], [2.122, 2.226, 5.385], [4.602, 6.986, 11.188], [5.631, 1.001, 10.197], [5.762, 9.239, 5.595], [9.764, 8.759, 8.993], [2.144, 9.716, 18.079], [3.923, 3.244, 17.974], [0.117, 1.462, 19.773], [3.828, 9.345, 22.377], [0.327, 5.464, 23.857], [2.075, 1.509, 23.48], [2.523, 0.324, 16.282], [7.324, 4.101, 22.387], [5.552, 5.725, 19.804], [2.077, 6.761, 23.485], [9.066, 5.511, 21.905], [7.328, 7.909, 23.911], [9.064, 0.26, 21.894], [0.326, 7.907, 23.907], [3.81, 9.853, 20.106], [0.326, 4.098, 22.382], [8.601, 1.436, 17.727], [8.986, 9.245, 18.234], [7.361, 6.758, 19.446], [5.579, 8.231, 22.096], [1.705, 0.102, 14.428], [2.075, 5.51, 21.901], [0.228, 6.655, 19.412], [0.786, 2.98, 18.585], [7.324, 2.656, 23.909], [7.326, 9.347, 22.377], [9.073, 2.985, 22.093], [9.074, 5.623, 19.772], [9.075, 8.231, 22.093], [0.325, 9.346, 22.378], [7.321, 0.214, 23.851], [0.125, 4.183, 20.144], [7.31, 8.238, 17.826], [0.297, 9.514, 20.286], [9.072, 1.51, 23.479], [5.574, 2.984, 22.095], [2.239, 5.904, 19.679], [5.578, 5.513, 21.903], [3.824, 9.254, 16.233], [5.694, 4.309, 18.36], [7.206, 2.905, 18.728], [2.544, 2.002, 19.066], [3.828, 0.211, 23.85], [2.078, 2.981, 22.09], [0.326, 2.654, 23.902], [9.059, 0.128, 19.722], [5.573, 0.261, 21.891], [3.827, 7.906, 23.907], [7.364, 4.256, 20.29], [2.076, 8.231, 22.093], [0.394, 3.775, 16.799], [5.578, 6.76, 23.49], [4.012, 7.058, 19.89], [3.845, 8.466, 18.212], [5.574, 1.507, 23.48], [3.568, 1.879, 16.549], [3.898, 4.468, 20.258], [0.318, 0.214, 23.85], [5.751, 0.244, 19.822], [4.981, 6.393, 14.611], [1.853, 0.26, 19.82], [7.482, 1.498, 20.072], [5.708, 9.431, 18.308], [8.74, 6.735, 17.106], [7.323, 5.464, 23.867], [9.075, 6.761, 23.489], [3.823, 2.653, 23.909], [3.826, 4.098, 22.384], [2.073, 0.258, 21.897], [5.492, 0.873, 13.893], [3.826, 5.463, 23.859], [7.334, 9.509, 20.293], [9.062, 4.369, 12.268], [5.171, 5.751, 16.279], [8.991, 4.674, 15.313], [0.81, 6.911, 15.1], [3.172, 10.206, 12.086], [8.574, 4.389, 18.016], [2.404, 7.069, 17.987], [5.615, 9.156, 14.406], [9.689, 0.861, 16.388], [2.218, 0.897, 12.97], [6.775, 5.11, 16.133], [3.982, 4.532, 16.365], [5.424, 1.848, 18.621], [0.026, 6.279, 12.789], [2.613, 5.506, 13.572], [5.308, 6.947, 17.576], [10.062, 8.667, 13.437], [0.365, 7.904, 17.258], [4.308, 5.127, 13.516], [3.146, 7.635, 11.408], [0.766, 1.179, 17.139], [7.048, 8.606, 15.939]]}, "structure_after_r2SCAN": {"cell_angstrom": [10.5, 10.5, 29.0], "elements": "O O Si O O O O Si O O O Si O O O Si O Si Si O O O O O O O Si O Si Si O O O Si O O Si O Si O Si O O O O Si O O Si O Si O O O O Si O O Si O O Si Si O O Si Si O Si Si O O O Hf O Hf O Hf Hf Hf Hf Hf O O O O O Hf O O O O O O O Hf O Hf O Hf O Hf O O Hf O Hf O Hf O O O Hf O O O O Hf O O O O O Hf O Hf Hf O O O Hf O Hf O O O O Hf O Hf O O O O Pm Ge O O O O O Pm Ge Ge O O O O O O Pm Pm Ge O O O", "tags": "0111011001111001111101001101100101010000011001100000110001111011000011011112221212222212111212112221222111221211112221221212112112111111222221211111111111111111111111", "positions_angstrom": [[8.967, 6.445, 8.131], [5.678, 7.876, 11.972], [4.87, 1.903, 13.06], [5.048, 6.862, 9.608], [9.405, 0.626, 8.018], [0.899, 8.93, 11.587], [9.164, 5.07, 10.236], [9.169, 3.607, 6.262], [5.308, 5.463, 5.304], [5.228, 3.472, 13.497], [8.859, 0.122, 10.586], [1.033, 5.536, 13.802], [7.842, 8.915, 12.702], [7.286, 8.563, 7.895], [1.901, 3.538, 7.544], [2.412, 8.971, 11.075], [9.654, 2.533, 10.423], [2.025, 4.326, 8.927], [9.869, 10.314, 9.327], [2.778, 9.391, 9.558], [4.008, 9.13, 7.384], [3.588, 4.76, 9.144], [6.119, 5.39, 7.736], [0.86, 5.498, 8.805], [7.008, 1.745, 9.742], [9.898, 9.361, 15.439], [3.455, 10.267, 8.38], [9.705, 1.699, 14.792], [6.983, 8.731, 11.349], [6.698, 5.622, 6.184], [3.082, 10.198, 5.222], [0.759, 0.591, 9.699], [2.336, 0.606, 7.556], [8.268, 1.65, 10.783], [7.866, 4.524, 5.837], [3.252, 2.009, 13.364], [9.377, 0.523, 6.391], [7.292, 7.122, 5.829], [1.704, 3.716, 5.942], [3.676, 7.601, 5.089], [1.979, 0.696, 5.961], [6.18, 9.968, 10.665], [0.542, 3.903, 13.86], [3.804, 6.419, 7.268], [4.608, 0.813, 8.902], [8.265, 4.872, 16.345], [4.998, 1.744, 11.423], [8.884, 2.026, 5.938], [8.414, 7.812, 8.806], [9.402, 3.874, 7.848], [4.685, 5.792, 8.46], [0.396, 0.261, 5.813], [1.649, 3.217, 10.079], [4.764, 5.45, 11.77], [2.661, 4.949, 5.379], [9.754, 5.168, 8.752], [0.123, 4.007, 5.58], [0.914, 1.595, 12.066], [10.224, 3.208, 15.092], [7.91, 2.292, 12.187], [7.748, 7.763, 10.291], [7.172, 8.71, 6.261], [0.694, 1.986, 10.51], [2.208, 3.947, 18.125], [8.358, 9.813, 5.892], [4.127, 9.036, 5.768], [3.829, 6.07, 5.686], [2.122, 2.226, 5.385], [4.612, 6.925, 11.159], [5.648, 0.94, 10.18], [5.762, 9.239, 5.595], [9.77, 8.746, 8.978], [2.085, 9.242, 17.754], [3.932, 2.827, 17.716], [0.118, 0.988, 19.479], [3.826, 8.81, 22.048], [0.325, 4.929, 23.527], [2.073, 0.974, 23.151], [2.527, -0.07, 16.042], [7.322, 3.566, 22.058], [5.549, 5.255, 19.483], [2.075, 6.226, 23.156], [9.064, 4.977, 21.576], [7.326, 7.374, 23.582], [9.062, -0.274, 21.564], [0.324, 7.372, 23.578], [3.791, 9.353, 19.774], [0.324, 3.563, 22.053], [8.601, 1.004, 17.398], [9.016, 8.803, 17.942], [7.362, 6.272, 19.2], [5.577, 7.696, 21.767], [1.651, -0.185, 14.238], [2.073, 4.976, 21.572], [0.221, 6.182, 19.129], [0.784, 2.514, 18.274], [7.322, 2.121, 23.58], [7.324, 8.812, 22.048], [9.071, 2.45, 21.764], [9.064, 5.132, 19.448], [9.073, 7.696, 21.764], [0.323, 8.811, 22.049], [7.318, -0.321, 23.522], [0.089, 3.684, 19.834], [7.321, 7.806, 17.604], [0.301, 9.021, 19.963], [9.07, 0.976, 23.15], [5.572, 2.45, 21.766], [2.219, 5.448, 19.376], [5.575, 4.978, 21.574], [3.882, 8.898, 15.973], [5.738, 3.865, 18.006], [7.206, 2.42, 18.404], [2.541, 1.531, 18.781], [3.826, -0.324, 23.521], [2.076, 2.447, 21.761], [0.324, 2.12, 23.573], [9.067, -0.335, 19.422], [5.571, -0.273, 21.562], [3.824, 7.371, 23.578], [7.37, 3.743, 19.972], [2.074, 7.697, 21.764], [0.367, 3.377, 16.515], [5.576, 6.225, 23.16], [3.985, 6.566, 19.634], [3.826, 8.028, 17.943], [5.572, 0.972, 23.151], [3.57, 1.48, 16.295], [3.936, 3.938, 19.908], [0.316, -0.321, 23.52], [5.751, -0.217, 19.511], [4.855, 6.185, 14.486], [1.839, -0.208, 19.506], [7.481, 1.005, 19.754], [5.698, 8.992, 18.019], [8.793, 6.295, 16.89], [7.321, 4.93, 23.538], [9.073, 6.227, 23.16], [3.821, 2.119, 23.58], [3.824, 3.563, 22.054], [2.071, -0.276, 21.568], [5.503, 0.655, 13.841], [3.824, 4.929, 23.53], [7.334, 9.009, 19.956], [9.066, 4.249, 12.182], [5.15, 5.386, 16.056], [8.953, 4.246, 15.018], [0.828, 6.583, 15.021], [3.191, 10.099, 11.983], [8.531, 3.931, 17.685], [2.384, 6.642, 17.719], [5.632, 8.932, 14.291], [9.717, 0.465, 16.083], [2.203, 0.74, 12.87], [6.779, 4.867, 15.793], [3.962, 4.167, 16.139], [5.413, 1.407, 18.36], [-0.044, 6.129, 12.725], [2.551, 5.281, 13.31], [5.306, 6.509, 17.411], [10.058, 8.416, 13.282], [0.343, 7.497, 17.078], [4.254, 4.927, 13.352], [3.141, 7.537, 11.362], [0.769, 0.784, 16.881], [7.039, 8.183, 15.744]]}, "notes_on_the_results": {"known_limit": "Where our DFT code holds a lanthanide's 4f shell in the core, it uses pslibrary's PAW files with an added f projector. That projector was set by agreement with VASP, so a repeat in VASP isn't wholly independent. "}, "run_times": ["melt and quench of 2 cells with the learned potential PET-MAD, 64 runs (166 atoms): 2,229 to 7,440 s each on 4 vCPUs (AMD EPYC, Intel Xeon).", "r²SCAN relaxation in our DFT code, 127 runs (166 atoms): 146 to 2,264 s each on 16 vCPUs (AMD EPYC, Intel Xeon).", "HSE06 single point in our DFT code, 4 runs (166 atoms): 524 to 1,050 s each on 16 vCPUs (AMD EPYC, Intel Xeon)."]}